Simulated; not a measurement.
{"material": "amorphous Ta₂O₅ on InSb", "family": "amorphous insulators on silicon, germanium and other cubic channels", "design": {"channel": "InSb", "host": "Ta", "guest": null, "share": 0.1, "nitrogen": 0}, "what": "one periodic stack of amorphous Ta₂O₅ and InSb(001), with two interfaces", "formula": "In48Ta48O132Sb40", "method": "A stack is periodic, with two abrupt interfaces on InSb(001), and has no native oxide, interlayer, hydrogen or fixed charge. Both of the channel's faces end in In. The insulator has just enough extra anions to take the electrons of the faces' cut bonds. The insulator was melted and quenched between the faces by the learned potential PET-MAD, with every mass set to 25 u, under restraints that keep the channel whole, its back bonds free of anions, the anions apart and the film unpolarised. Then r²SCAN relaxed it for up to about eight steps at one k-point, with the channel's inner planes held, and lined up the two sides by the potentials at their atoms. The insulator's edges are medians over 6 cells of the glass alone, which PET-MAD quenched and r²SCAN relaxed. They are from PBE0 with 1/ε∞ of exact exchange, in one snapshot of PET-MAD's zero-point and 300 K vibrations. The channel's edges are HSE06's at r²SCAN's lattice, with the valence edge raised as spin–orbit coupling raises r²SCAN's. The code is our DFT code, but for the channel's lattice and spin–orbit shift and the glass's ε∞, which are VASP's.", "check_against_measurements": {"summary": "This method failed its check, against internal photoemission from one group on 12 channels and photoemission from seven groups on silicon. Between channels, a change in the insulator's conduction edge over the channel's valence edge was 0.68 eV off (root mean square), where 0.5 was allowed and predicting no change gives 0.70. A change of insulator was 0.69 eV off for electrons, against 0.64, and 0.87 for holes, against 0.92. Without silica, both were about twice as far off as predicting no change. Against internal photoemission, the conduction edges of insulators other than silica lay 0.5 eV too low on silicon, on average, and 0.5 eV too high on germanium. Barriers for holes were 0.7 eV too high on average, and Al₂O₃'s and HfO₂'s on silicon 0.9 to 2.3 eV too high. Nine of the alloy channels weren't compared, SiGe among them. The channel's gap, which the barrier for electrons subtracts, is unchecked, as are the density, the permittivity and the bonds.", "properties": {}}, "caveats": ["The potential feels no long-range field, and it sets where the ions near the interface end up, and so the interface's dipole. Melting eight pairs again in r²SCAN moved their mean barriers by up to 0.7 eV, and the standard errors leave that out.", "A stack has a gap if r²SCAN gives it over 0.3 eV at its one k-point. The others are averaged in, and the mean is unsound if they are the majority.", "By our own rule, a cell is partly crystallised if its cations' strongest Bragg peak is over half a perfect crystal's. Glassy ones have 0.15 to 0.4 of it, and some lie between.", "The hybrid's gaps of these glasses can miss those of real films by about 2 eV either way. Silica's is 9.9 eV against a measured 8.9 (Afanas'ev and Stesmans, 2000)."], "caution": "Some of these results are doubtful; see the notes after them.", "this_stack": {"electron_barrier_ev": 2.155, "hole_barrier_ev": 3.507, "r2scan_gap_at_one_k_point_ev": 0.65}, "mean_of_all_stacks": {"electron_barrier_ev": 2.352, "hole_barrier_ev": 3.311, "percent_with_a_gap": 100.0}, "partly_crystallised": false, "strongest_bragg_peak_of_the_cations": 0.241, "mean_atom_of_the_channel_faces": {"bonds_to_insulator_anions": 2.625, "bonds_to_insulator_cations": 0.0, "bonds_along_the_face": 0.0, "share_with_under_four_bonds": 0.0}, "largest_force_left_ev_angstrom": 0.268, "quench_ps": 13.8, "structure_from_learned_potential": {"lattice_angstrom": [[13.113, 0.0, 0.0], [0.0, 13.113, 0.0], [0.0, 0.0, 33.911]], "sites_fractional": [["In", 0.0061, 0.0169, 0.5047], ["In", 0.2466, 0.2196, 0.4696], ["In", 0.045, 0.5306, 0.4815], ["In", 0.2451, 0.7812, 0.4798], ["In", 0.4742, 0.9832, 0.4833], ["In", 0.7106, 0.2333, 0.489], ["In", 0.4522, 0.4458, 0.4834], ["In", 0.802, 0.7841, 0.4883], ["Sb", 0.1207, 0.3675, 0.4338], ["Sb", 0.3871, 0.112, 0.4245], ["Sb", 0.107, 0.8968, 0.435], ["Sb", 0.3648, 0.6209, 0.4412], ["Sb", 0.6258, 0.3845, 0.4373], ["Sb", 0.865, 0.1149, 0.4452], ["Sb", 0.6248, 0.8621, 0.4395], ["Sb", 0.8957, 0.6406, 0.433], ["In", 0.9878, 0.2407, 0.3894], ["In", 0.2452, 0.9938, 0.3845], ["In", 0.0101, 0.7607, 0.3838], ["In", 0.2472, 0.4973, 0.3877], ["In", 0.5093, 0.258, 0.3859], ["In", 0.7418, 0.9933, 0.39], ["In", 0.4985, 0.7454, 0.3894], ["In", 0.7591, 0.5107, 0.3884], ["Sb", 0.125, 0.125, 0.3384], ["Sb", 0.375, 0.375, 0.3384], ["Sb", 0.125, 0.625, 0.3384], ["Sb", 0.375, 0.875, 0.3384], ["Sb", 0.625, 0.125, 0.3384], ["Sb", 0.875, 0.375, 0.3384], ["Sb", 0.625, 0.625, 0.3384], ["Sb", 0.875, 0.875, 0.3384], ["In", 0.0, 0.0, 0.29], ["In", 0.25, 0.25, 0.29], ["In", 0.0, 0.5, 0.29], ["In", 0.25, 0.75, 0.29], ["In", 0.5, 0.0, 0.29], ["In", 0.75, 0.25, 0.29], ["In", 0.5, 0.5, 0.29], ["In", 0.75, 0.75, 0.29], ["Sb", 0.125, 0.375, 0.2417], ["Sb", 0.375, 0.125, 0.2417], ["Sb", 0.125, 0.875, 0.2417], ["Sb", 0.375, 0.625, 0.2417], ["Sb", 0.625, 0.375, 0.2417], ["Sb", 0.875, 0.125, 0.2417], ["Sb", 0.625, 0.875, 0.2417], ["Sb", 0.875, 0.625, 0.2417], ["In", 0.0, 0.25, 0.1933], ["In", 0.25, 0.0, 0.1933], ["In", 0.0, 0.75, 0.1933], ["In", 0.25, 0.5, 0.1933], ["In", 0.5, 0.25, 0.1933], ["In", 0.75, 0.0, 0.1933], ["In", 0.5, 0.75, 0.1933], ["In", 0.75, 0.5, 0.1933], ["Sb", 0.125, 0.125, 0.145], ["Sb", 0.375, 0.375, 0.145], ["Sb", 0.125, 0.625, 0.145], ["Sb", 0.375, 0.875, 0.145], ["Sb", 0.625, 0.125, 0.145], ["Sb", 0.875, 0.375, 0.145], ["Sb", 0.625, 0.625, 0.145], ["Sb", 0.875, 0.875, 0.145], ["In", 0.9957, 0.0028, 0.091], ["In", 0.2323, 0.2654, 0.0974], ["In", 0.0039, 0.4967, 0.1016], ["In", 0.2434, 0.7571, 0.0927], ["In", 0.4948, 0.01, 0.0962], ["In", 0.7443, 0.2454, 0.0929], ["In", 0.4913, 0.5036, 0.0962], ["In", 0.7432, 0.7639, 0.0965], ["Sb", 0.1232, 0.3992, 0.0478], ["Sb", 0.3602, 0.1376, 0.0531], ["Sb", 0.1107, 0.8637, 0.0411], ["Sb", 0.3579, 0.6126, 0.0429], ["Sb", 0.5967, 0.3667, 0.0486], ["Sb", 0.8533, 0.1157, 0.0402], ["Sb", 0.6051, 0.872, 0.0467], ["Sb", 0.8875, 0.6334, 0.0587], ["In", 0.9534, 0.2954, 0.0139], ["In", 0.2364, 0.0132, 0.0052], ["In", 0.0009, 0.6633, 0.9884], ["In", 0.2478, 0.5223, 0.9747], ["In", 0.4252, 0.2867, 0.9967], ["In", 0.6901, 0.9673, 0.9786], ["In", 0.5048, 0.7173, 0.9982], ["In", 0.7444, 0.5035, 0.0251], ["O", 0.9995, 0.8976, 0.8711], ["O", 0.7211, 0.1536, 0.7289], ["O", 0.8558, 0.2983, 0.8087], ["O", 0.8777, 0.3066, 0.6027], ["O", 0.0433, 0.903, 0.693], ["O", 0.2744, 0.1988, 0.6664], ["O", 0.5799, 0.3613, 0.5899], ["O", 0.8503, 0.5921, 0.7972], ["O", 0.686, 0.0715, 0.9305], ["O", 0.661, 0.6822, 0.7711], ["Ta", 0.9255, 0.6434, 0.6422], ["O", 0.1171, 0.5865, 0.7862], ["O", 0.7014, 0.9143, 0.8706], ["Ta", 0.4389, 0.2189, 0.5388], ["Ta", 0.4466, 0.4363, 0.59], ["Ta", 0.333, 0.3203, 0.6827], ["O", 0.484, 0.5556, 0.631], ["O", 0.3189, 0.5124, 0.5868], ["Ta", 0.0121, 0.7827, 0.9055], ["O", 0.4223, 0.8385, 0.9727], ["O", 0.6673, 0.9756, 0.7695], ["O", 0.446, 0.3253, 0.7307], ["Ta", 0.1729, 0.4617, 0.7646], ["Ta", 0.8007, 0.3997, 0.933], ["O", 0.8401, 0.3996, 0.9891], ["Ta", 0.1817, 0.106, 0.6333], ["Ta", 0.1283, 0.2069, 0.7309], ["O", 0.0282, 0.2903, 0.9593], ["Ta", 0.4503, 0.4245, 0.7725], ["Ta", 0.5772, 0.142, 0.6288], ["O", 0.7239, 0.6964, 0.8924], ["O", 0.0996, 0.8993, 0.7621], ["O", 0.6528, 0.6294, 0.9976], ["O", 0.3753, 0.3234, 0.571], ["Ta", 0.0467, 0.5107, 0.8949], ["Ta", 0.5961, 0.206, 0.9374], ["O", 0.7026, 0.4484, 0.824], ["O", 0.1689, 0.0957, 0.5018], ["O", 0.9744, 0.6481, 0.8959], ["O", 0.1406, 0.5932, 0.6021], ["O", 0.9801, 0.6543, 0.5299], ["O", 0.9398, 0.8582, 0.5174], ["Ta", 0.1493, 0.5289, 0.6572], ["Ta", 0.6021, 0.2354, 0.7315], ["O", 0.4286, 0.3596, 0.6471], ["O", 0.9051, 0.0273, 0.7213], ["O", 0.1879, 0.8059, 0.829], ["Ta", 0.7777, 0.425, 0.6866], ["Ta", 0.1654, 0.2637, 0.9551], ["O", 0.6003, 0.3093, 0.8712], ["O", 0.6928, 0.8434, 0.6098], ["O", 0.1914, 0.3832, 0.8147], ["Ta", 0.5711, 0.7423, 0.7356], ["Ta", 0.2354, 0.7142, 0.8666], ["O", 0.5737, 0.0226, 0.5287], ["O", 0.7956, 0.3362, 0.8813], ["O", 0.8322, 0.7372, 0.6609], ["O", 0.6342, 0.2819, 0.7842], ["O", 0.7724, 0.6493, 0.519], ["O", 0.5465, 0.16, 0.9835], ["O", 0.0037, 0.742, 0.8247], ["O", 0.3461, 0.7799, 0.9008], ["Ta", 0.0289, 0.7781, 0.5498], ["Ta", 0.2828, 0.0451, 0.8316], ["O", 0.9475, 0.1135, 0.5502], ["O", 0.3344, 0.3553, 0.8825], ["O", 0.2404, 0.41, 0.6606], ["O", 0.6887, 0.9808, 0.6832], ["Ta", 0.9527, 0.8788, 0.7386], ["Ta", 0.9839, 0.6436, 0.7887], ["O", 0.4847, 0.4864, 0.541], ["O", 0.3125, 0.9158, 0.58], ["Ta", 0.7464, 0.8537, 0.6582], ["O", 0.6955, 0.8152, 0.9504], ["O", 0.8505, 0.6419, 0.9648], ["O", 0.1529, 0.5144, 0.7133], ["O", 0.9778, 0.8047, 0.9566], ["O", 0.7271, 0.4368, 0.6352], ["O", 0.335, 0.9834, 0.8746], ["O", 0.7119, 0.5092, 0.9326], ["O", 0.1439, 0.4006, 0.9023], ["Ta", 0.3915, 0.9057, 0.9266], ["O", 0.7662, 0.2467, 0.5475], ["Ta", 0.063, 0.8912, 0.8191], ["O", 0.864, 0.5415, 0.6755], ["Ta", 0.65, 0.9439, 0.5637], ["O", 0.2763, 0.3577, 0.9721], ["O", 0.0628, 0.2602, 0.8514], ["Ta", 0.8454, 0.1545, 0.5829], ["Ta", 0.6339, 0.047, 0.8749], ["O", 0.3699, 0.9976, 0.7917], ["Ta", 0.4752, 0.3771, 0.8812], ["O", 0.0925, 0.2248, 0.622], ["O", 0.2265, 0.3187, 0.7345], ["O", 0.4709, 0.6539, 0.7136], ["O", 0.5081, 0.8554, 0.7563], ["O", 0.0826, 0.1026, 0.6888], ["Ta", 0.2296, 0.6008, 0.5602], ["O", 0.8892, 0.572, 0.5963], ["O", 0.3099, 0.9998, 0.9518], ["O", 0.8672, 0.3222, 0.6821], ["O", 0.3255, 0.9129, 0.5024], ["O", 0.1802, 0.531, 0.5173], ["Ta", 0.9946, 0.3323, 0.8118], ["O", 0.1761, 0.1576, 0.9893], ["O", 0.1009, 0.567, 0.9545], ["O", 0.1678, 0.7344, 0.5369], ["Ta", 0.852, 0.5528, 0.5425], ["O", 0.8109, 0.863, 0.7245], ["O", 0.2104, 0.0851, 0.7443], ["O", 0.9682, 0.7296, 0.7458], ["O", 0.9309, 0.4553, 0.9208], ["O", 0.4242, 0.7724, 0.6362], ["O", 0.1185, 0.9282, 0.5409], ["Ta", 0.629, 0.806, 0.8948], ["Ta", 0.4427, 0.644, 0.8967], ["O", 0.8658, 0.9339, 0.6471], ["O", 0.0419, 0.4372, 0.6393], ["O", 0.6555, 0.3469, 0.7034], ["Ta", 0.755, 0.0125, 0.7291], ["O", 0.4909, 0.3186, 0.9359], ["O", 0.351, 0.6975, 0.5572], ["O", 0.3511, 0.5893, 0.9334], ["O", 0.1551, 0.5986, 0.8699], ["O", 0.9067, 0.1396, 0.6377], ["Ta", 0.7205, 0.2978, 0.8351], ["O", 0.9262, 0.4632, 0.512], ["Ta", 0.2434, 0.0056, 0.5374], ["O", 0.0673, 0.0127, 0.6211], ["O", 0.0329, 0.4146, 0.767], ["O", 0.3266, 0.4902, 0.765], ["O", 0.2879, 0.8719, 0.7249], ["O", 0.1975, 0.2038, 0.9071], ["Ta", 0.7215, 0.657, 0.9485], ["O", 0.9838, 0.7552, 0.6005], ["O", 0.2815, 0.6126, 0.6623], ["O", 0.5436, 0.0069, 0.8327], ["O", 0.051, 0.6371, 0.668], ["O", 0.5834, 0.0078, 0.6159], ["O", 0.3733, 0.3036, 0.4959], ["O", 0.2375, 0.9973, 0.6637], ["O", 0.7604, 0.0416, 0.577], ["O", 0.7625, 0.4804, 0.7407], ["O", 0.7095, 0.148, 0.8486], ["Ta", 0.7202, 0.3527, 0.5898], ["O", 0.4529, 0.3734, 0.8227], ["O", 0.6368, 0.7787, 0.6909], ["Ta", 0.9727, 0.0231, 0.6616], ["O", 0.5301, 0.7436, 0.8634], ["O", 0.2794, 0.187, 0.8354], ["O", 0.353, 0.6399, 0.8506], ["O", 0.9322, 0.9158, 0.7924], ["O", 0.3691, 0.0993, 0.5235], ["O", 0.7455, 0.4568, 0.5533], ["O", 0.7132, 0.2836, 0.9481], ["O", 0.7261, 0.8732, 0.5285], ["O", 0.0493, 0.2196, 0.775], ["O", 0.528, 0.1336, 0.8948], ["O", 0.1519, 0.7748, 0.9096], ["O", 0.999, 0.4593, 0.8446], ["O", 0.507, 0.5139, 0.8852], ["O", 0.5619, 0.5098, 0.7691], ["O", 0.2365, 0.0963, 0.5831], ["Ta", 0.2056, 0.3008, 0.8622], ["Ta", 0.5152, 0.994, 0.7799], ["Ta", 0.9882, 0.3044, 0.6443], ["O", 0.5186, 0.1176, 0.7553], ["O", 0.0498, 0.2864, 0.695], ["Ta", 0.1901, 0.9576, 0.7157], ["O", 0.5467, 0.6932, 0.935], ["O", 0.5255, 0.8457, 0.5613], ["O", 0.5335, 0.9266, 0.9119], ["O", 0.4798, 0.1737, 0.5919], ["Ta", 0.4034, 0.8116, 0.5822], ["O", 0.5428, 0.1734, 0.6811], ["Ta", 0.4152, 0.6457, 0.6614], ["O", 0.702, 0.2093, 0.6179], ["O", 0.1438, 0.0092, 0.8285], ["O", 0.5636, 0.2323, 0.5154], ["Ta", 0.7133, 0.5425, 0.784]]}, "structure_after_r2scan": {"lattice_angstrom": [[13.113, 0.0, 0.0], [0.0, 13.113, 0.0], [0.0, 0.0, 33.911]], "sites_fractional": [["In", 0.0182, 0.0114, 0.5015], ["In", 0.254, 0.2129, 0.4669], ["In", 0.0496, 0.5228, 0.4805], ["In", 0.2624, 0.7704, 0.4788], ["In", 0.4979, 0.9786, 0.4894], ["In", 0.7026, 0.1904, 0.4945], ["In", 0.4729, 0.4251, 0.4861], ["In", 0.8063, 0.7768, 0.4877], ["Sb", 0.1241, 0.36, 0.4333], ["Sb", 0.4008, 0.1026, 0.4264], ["Sb", 0.1221, 0.8914, 0.4356], ["Sb", 0.3761, 0.607, 0.4421], ["Sb", 0.639, 0.361, 0.4386], ["Sb", 0.8673, 0.1064, 0.4454], ["Sb", 0.6292, 0.8541, 0.4399], ["Sb", 0.9017, 0.6363, 0.4325], ["In", 0.9842, 0.2378, 0.3897], ["In", 0.251, 0.9985, 0.3843], ["In", 0.0126, 0.7624, 0.3839], ["In", 0.2479, 0.4964, 0.388], ["In", 0.5086, 0.2564, 0.3859], ["In", 0.7421, 0.9914, 0.39], ["In", 0.4964, 0.7412, 0.3895], ["In", 0.7567, 0.5064, 0.39], ["Sb", 0.125, 0.125, 0.3384], ["Sb", 0.375, 0.375, 0.3384], ["Sb", 0.125, 0.625, 0.3384], ["Sb", 0.375, 0.875, 0.3384], ["Sb", 0.625, 0.125, 0.3384], ["Sb", 0.875, 0.375, 0.3384], ["Sb", 0.625, 0.625, 0.3384], ["Sb", 0.875, 0.875, 0.3384], ["In", 0.0, 0.0, 0.29], ["In", 0.25, 0.25, 0.29], ["In", 0.0, 0.5, 0.29], ["In", 0.25, 0.75, 0.29], ["In", 0.5, 0.0, 0.29], ["In", 0.75, 0.25, 0.29], ["In", 0.5, 0.5, 0.29], ["In", 0.75, 0.75, 0.29], ["Sb", 0.125, 0.375, 0.2417], ["Sb", 0.375, 0.125, 0.2417], ["Sb", 0.125, 0.875, 0.2417], ["Sb", 0.375, 0.625, 0.2417], ["Sb", 0.625, 0.375, 0.2417], ["Sb", 0.875, 0.125, 0.2417], ["Sb", 0.625, 0.875, 0.2417], ["Sb", 0.875, 0.625, 0.2417], ["In", 0.0, 0.25, 0.1933], ["In", 0.25, 0.0, 0.1933], ["In", 0.0, 0.75, 0.1933], ["In", 0.25, 0.5, 0.1933], ["In", 0.5, 0.25, 0.1933], ["In", 0.75, 0.0, 0.1933], ["In", 0.5, 0.75, 0.1933], ["In", 0.75, 0.5, 0.1933], ["Sb", 0.125, 0.125, 0.145], ["Sb", 0.375, 0.375, 0.145], ["Sb", 0.125, 0.625, 0.145], ["Sb", 0.375, 0.875, 0.145], ["Sb", 0.625, 0.125, 0.145], ["Sb", 0.875, 0.375, 0.145], ["Sb", 0.625, 0.625, 0.145], ["Sb", 0.875, 0.875, 0.145], ["In", 0.9942, 0.0034, 0.0915], ["In", 0.2353, 0.2623, 0.097], ["In", 0.0072, 0.4938, 0.1018], ["In", 0.2464, 0.7553, 0.0936], ["In", 0.4982, 0.0066, 0.0962], ["In", 0.7449, 0.2436, 0.0924], ["In", 0.4934, 0.5034, 0.0966], ["In", 0.7423, 0.7634, 0.0971], ["Sb", 0.1294, 0.4, 0.0471], ["Sb", 0.3685, 0.1395, 0.0523], ["Sb", 0.1216, 0.8715, 0.0409], ["Sb", 0.3686, 0.6211, 0.0431], ["Sb", 0.5982, 0.368, 0.0469], ["Sb", 0.8581, 0.1185, 0.0366], ["Sb", 0.6156, 0.88, 0.0451], ["Sb", 0.8842, 0.6292, 0.0607], ["In", 0.9596, 0.3005, 0.0123], ["In", 0.2456, 0.0225, 0.0028], ["In", 0.0015, 0.7089, 0.9975], ["In", 0.2667, 0.5272, 0.9771], ["In", 0.4327, 0.2877, 0.9954], ["In", 0.7135, 0.9834, 0.98], ["In", 0.5129, 0.7321, 0.9977], ["In", 0.7439, 0.5066, 0.0228], ["O", 0.0038, 0.8956, 0.8675], ["O", 0.7338, 0.1602, 0.7309], ["O", 0.8672, 0.325, 0.8063], ["O", 0.8976, 0.3108, 0.5996], ["O", 0.0511, 0.9027, 0.6932], ["O", 0.29, 0.1983, 0.666], ["O", 0.5949, 0.3221, 0.5956], ["O", 0.8589, 0.6017, 0.7971], ["O", 0.6978, 0.0824, 0.9287], ["O", 0.6665, 0.6917, 0.7692], ["Ta", 0.9386, 0.6471, 0.638], ["O", 0.1631, 0.6024, 0.7879], ["O", 0.7124, 0.9264, 0.8701], ["Ta", 0.4346, 0.2116, 0.5414], ["Ta", 0.4589, 0.4272, 0.5912], ["Ta", 0.3482, 0.319, 0.682], ["O", 0.5005, 0.5431, 0.6311], ["O", 0.3466, 0.5189, 0.5808], ["Ta", 0.0239, 0.7925, 0.9059], ["O", 0.4221, 0.8469, 0.9704], ["O", 0.6822, 0.9793, 0.7685], ["O", 0.4631, 0.3243, 0.7279], ["Ta", 0.1982, 0.4821, 0.7644], ["Ta", 0.8126, 0.4113, 0.9317], ["O", 0.8503, 0.4083, 0.9875], ["Ta", 0.1955, 0.1023, 0.6337], ["Ta", 0.1423, 0.214, 0.731], ["O", 0.0351, 0.2986, 0.958], ["Ta", 0.4744, 0.4218, 0.7709], ["Ta", 0.5892, 0.1724, 0.6235], ["O", 0.7358, 0.7119, 0.8937], ["O", 0.1089, 0.8858, 0.7607], ["O", 0.6609, 0.6367, 0.9967], ["O", 0.3764, 0.3228, 0.573], ["Ta", 0.0687, 0.5264, 0.9051], ["Ta", 0.6084, 0.211, 0.937], ["O", 0.7092, 0.4621, 0.8215], ["O", 0.186, 0.0868, 0.5011], ["O", 0.9873, 0.6568, 0.9011], ["O", 0.1631, 0.5888, 0.5992], ["O", 0.9834, 0.6501, 0.5274], ["O", 0.9478, 0.8544, 0.5141], ["Ta", 0.1666, 0.5321, 0.655], ["Ta", 0.6156, 0.2414, 0.7287], ["O", 0.4478, 0.3493, 0.6461], ["O", 0.9139, 0.0524, 0.7167], ["O", 0.2077, 0.8041, 0.8264], ["Ta", 0.7936, 0.4314, 0.6845], ["Ta", 0.1721, 0.2735, 0.9526], ["O", 0.6093, 0.3227, 0.868], ["O", 0.6958, 0.8584, 0.6105], ["O", 0.1904, 0.3903, 0.8113], ["Ta", 0.5795, 0.751, 0.7322], ["Ta", 0.2494, 0.7168, 0.866], ["O", 0.6303, 0.0469, 0.5199], ["O", 0.8021, 0.3478, 0.8794], ["O", 0.8478, 0.745, 0.6562], ["O", 0.632, 0.3007, 0.7812], ["O", 0.7735, 0.6397, 0.517], ["O", 0.5559, 0.1655, 0.9827], ["O", 0.0296, 0.7247, 0.8263], ["O", 0.3582, 0.7874, 0.8984], ["Ta", 0.0362, 0.7735, 0.5459], ["Ta", 0.2852, 0.048, 0.8271], ["O", 0.9727, 0.1153, 0.5475], ["O", 0.3393, 0.36, 0.8789], ["O", 0.2618, 0.4141, 0.6591], ["O", 0.7046, 0.9882, 0.6829], ["Ta", 0.9716, 0.8386, 0.7382], ["Ta", 0.0069, 0.6064, 0.7976], ["O", 0.5189, 0.4593, 0.5437], ["O", 0.3096, 0.9075, 0.5841], ["Ta", 0.7619, 0.8631, 0.6571], ["O", 0.7031, 0.8317, 0.9511], ["O", 0.8613, 0.6709, 0.9678], ["O", 0.1714, 0.5184, 0.7116], ["O", 0.9905, 0.8306, 0.9559], ["O", 0.7412, 0.4358, 0.6328], ["O", 0.3384, 0.9913, 0.871], ["O", 0.7313, 0.5253, 0.9329], ["O", 0.154, 0.406, 0.9026], ["Ta", 0.3976, 0.9155, 0.9243], ["O", 0.7828, 0.2374, 0.5463], ["Ta", 0.0739, 0.8744, 0.8175], ["O", 0.876, 0.5486, 0.672], ["Ta", 0.6738, 0.956, 0.5623], ["O", 0.2871, 0.3624, 0.9708], ["O", 0.0601, 0.2878, 0.8516], ["Ta", 0.8716, 0.1538, 0.5813], ["Ta", 0.6488, 0.061, 0.8712], ["O", 0.385, 0.0081, 0.7903], ["Ta", 0.482, 0.3823, 0.8805], ["O", 0.113, 0.2268, 0.6217], ["O", 0.2462, 0.3148, 0.7328], ["O", 0.4823, 0.672, 0.7042], ["O", 0.5176, 0.8654, 0.7523], ["O", 0.1019, 0.1056, 0.6896], ["Ta", 0.2453, 0.5984, 0.5552], ["O", 0.8961, 0.5722, 0.5937], ["O", 0.3165, 0.0114, 0.9488], ["O", 0.8868, 0.3317, 0.6804], ["O", 0.3427, 0.8906, 0.5108], ["O", 0.1887, 0.5239, 0.5154], ["Ta", 0.0062, 0.3581, 0.809], ["O", 0.1842, 0.1657, 0.9859], ["O", 0.1181, 0.5679, 0.9555], ["O", 0.1733, 0.727, 0.5326], ["Ta", 0.8538, 0.5451, 0.5408], ["O", 0.8362, 0.8714, 0.7204], ["O", 0.2107, 0.0854, 0.7499], ["O", 0.9887, 0.701, 0.7478], ["O", 0.9432, 0.4603, 0.9172], ["O", 0.4453, 0.7601, 0.6173], ["O", 0.127, 0.9224, 0.5401], ["Ta", 0.6386, 0.8199, 0.8949], ["Ta", 0.4556, 0.6514, 0.8971], ["O", 0.879, 0.9438, 0.6438], ["O", 0.0617, 0.4376, 0.6372], ["O", 0.6738, 0.3517, 0.7014], ["Ta", 0.773, 0.0195, 0.7284], ["O", 0.4966, 0.3201, 0.9339], ["O", 0.3612, 0.6988, 0.5445], ["O", 0.3617, 0.6013, 0.934], ["O", 0.1695, 0.6012, 0.8729], ["O", 0.9314, 0.1476, 0.6365], ["Ta", 0.7296, 0.3162, 0.833], ["O", 0.9304, 0.4569, 0.5109], ["Ta", 0.2518, 0.9988, 0.539], ["O", 0.0819, 0.0156, 0.6235], ["O", 0.0379, 0.4635, 0.7674], ["O", 0.3484, 0.4878, 0.7623], ["O", 0.297, 0.8802, 0.7282], ["O", 0.1991, 0.2111, 0.9043], ["Ta", 0.7335, 0.6746, 0.9496], ["O", 0.9957, 0.7535, 0.5974], ["O", 0.297, 0.618, 0.6573], ["O", 0.5583, 0.0169, 0.8306], ["O", 0.0654, 0.6382, 0.6637], ["O", 0.6127, 0.0399, 0.6085], ["O", 0.3695, 0.2958, 0.4982], ["O", 0.2515, 0.9977, 0.666], ["O", 0.7942, 0.0358, 0.5742], ["O", 0.7732, 0.4965, 0.737], ["O", 0.7218, 0.1631, 0.8446], ["Ta", 0.7393, 0.3435, 0.5899], ["O", 0.4628, 0.3827, 0.8223], ["O", 0.6578, 0.7877, 0.6908], ["Ta", 0.9825, 0.0271, 0.6651], ["O", 0.5436, 0.7501, 0.8638], ["O", 0.2714, 0.1908, 0.8322], ["O", 0.3672, 0.6422, 0.8508], ["O", 0.9421, 0.8855, 0.7898], ["O", 0.3875, 0.0795, 0.5243], ["O", 0.749, 0.4466, 0.5517], ["O", 0.7192, 0.2977, 0.9466], ["O", 0.737, 0.8621, 0.5315], ["O", 0.0586, 0.251, 0.7728], ["O", 0.5434, 0.1457, 0.892], ["O", 0.164, 0.7837, 0.9082], ["O", 0.0098, 0.4978, 0.839], ["O", 0.5148, 0.5183, 0.8873], ["O", 0.5736, 0.5178, 0.7653], ["O", 0.2479, 0.0942, 0.5821], ["Ta", 0.2099, 0.3068, 0.8602], ["Ta", 0.5296, 0.0007, 0.7775], ["Ta", 0.0063, 0.3048, 0.6424], ["O", 0.533, 0.1225, 0.752], ["O", 0.0673, 0.2895, 0.6936], ["Ta", 0.1968, 0.961, 0.7175], ["O", 0.5574, 0.7051, 0.9355], ["O", 0.5274, 0.8897, 0.5509], ["O", 0.5389, 0.9355, 0.9104], ["O", 0.4672, 0.1641, 0.5935], ["Ta", 0.4087, 0.8217, 0.5671], ["O", 0.565, 0.1808, 0.6776], ["Ta", 0.4311, 0.6496, 0.6521], ["O", 0.734, 0.2058, 0.6179], ["O", 0.1504, 0.9981, 0.8255], ["O", 0.5589, 0.2371, 0.5202], ["Ta", 0.727, 0.5574, 0.7813]]}, "definitions": "The barrier for holes is the channel's valence edge less the insulator's, and that for electrons is the insulator's conduction edge less the channel's. By our own rule, the glass's valence edge passes over one filled level for every 20 anions, which in oxides usually puts it 0.2 to 0.7 eV under the highest, and with nitrogen can put it further. Its conduction edge passes over up to as many empty levels that are spread over fewer than ten atoms.", "notes_on_the_results": {"caveats": ["The channel has next to no gap in this calculation, and any that the real one has would lower the barrier for electrons."]}, "run_times": ["r²SCAN and HSE06 on the channel's crystal in our DFT code (8 atoms): 59 s on 16 vCPUs (AMD EPYC).", "melt, quench and vibrations of the glass with PET-MAD, 6 runs (98 atoms): 900 to 1,981 s each on 4 vCPUs (AMD EPYC, Intel Xeon).", "r²SCAN relaxation of the glass in our DFT code, 6 runs (98 atoms): 135 to 507 s each on 16 vCPUs (AMD EPYC, Intel Xeon).", "levels of the glass in our DFT code, once with HSE06 and twice with dielectric-dependent PBE0, 6 runs (98 atoms): 205 to 414 s each on 16 vCPUs (AMD EPYC).", "melt and quench of the insulator on the channel with PET-MAD, 10 runs (268 atoms): 643 to 1,866 s each on 16 vCPUs (AMD EPYC, Intel Xeon).", "r²SCAN relaxation of the stack in our DFT code, 10 runs (268 atoms): 347 to 1,043 s each on 16 vCPUs (AMD EPYC, Intel Xeon)."]}